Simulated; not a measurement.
{"formula": "Pd4Ag3", "space_group": "I4/mmm", "property": "optical response and colour of a metal", "method": {"name": "r²SCAN", "program": "dft", "known_error": "In our tests on 21 metals, its reflectance near 633 nm missed the measured one by 4 percentage points in the median, but by 19 to 28 in copper, TiN and AuAl₂, and in an earlier test by 38 in VN."}, "notes": ["The spectrum is that of independent particles, without local fields or spin–orbit coupling. The free electrons' damping isn't calculated, but taken as 0.1 eV. The transitions between bands are smeared by 0.1 eV, and their lifetimes, which would smooth peaks and dips, are left out.", "A reflectance is a flat surface's at normal incidence, and the colour is that of its mirror reflection in daylight. They and ε are means over polarisations. The film is free-standing and has that mean ε, and the sunlight is AM1.5G. The sphere is far smaller than the wavelength, and a value for a range is a mean over photon energy.", "r²SCAN puts the filled d bands of Ag too high, so any transitions from them begin too low, in a true metal by some tenths of an eV.", "The lowest plasmon is taken as the first energy at which ε₁ rises through zero with an ε₂ under 2, or under 5 if that zero is sharp."], "structure": {"cell": {"a": 2.8, "c": 28.276}, "sites": [["Pd", "4e", 0, 0, 0.1409], ["Pd", "4e", 0, 0, 0.428], ["Ag", "2a", 0, 0, 0], ["Ag", "4e", 0, 0, 0.2877]], "relaxed_in": "r²SCAN", "starting_structure": "a calculated one from the Alexandria database"}, "values": {"unscreened_plasma_energy_of_free_electrons_eV": 6.01, "least_unscreened_plasma_energy_over_polarisations_eV": 5.53, "polarisation_of_plasmon_and_onset": "across c", "lowest_plasmon_eV": null, "interband_onset_eV": null, "reflectance_percent": {"450 nm": 56, "550 nm": 62, "633 nm": 64, "650 nm": 64}, "permittivity_at_633_nm": {"ε1": -9.1, "ε2": 17}, "interband_ε2": {"0.5 eV": 47, "0.75 eV": 40, "1 eV": 30, "1.25 eV": 24, "1.5 eV": 21, "2 eV": 17, "3 eV": 9.3, "5 eV": 4.5}, "plasmonic_quality_−ε1/ε2_at_633_nm": 0.52, "colour_CIELAB": {"L*": 83, "a*": 0, "b*": 5, "C*": 5}, "sunlight_absorbed_by_an_opaque_piece_percent": 32, "daylight_through_a_10_nm_film_percent": 27, "width_of_hyperbolic_range_eV": 0.0, "absorption_of_a_small_sphere_in_water_um2_per_um3": {"400 to 700 nm": 21, "700 to 1350 nm": 4.8}, "mean_interband_ε2_from_800_to_2500_nm": 32}, "ground_state": {"method": "r²SCAN", "program": "dft", "energy_above_hull_meV_per_atom": 19, "magnetic_order": "none"}, "notes_on_the_results": {"notes": ["The free electrons' plasma energy is 6.01 eV (6.2 across c and 5.5 along c). The plasmon is given for light polarised across c, where the crystal conducts best. That polarisation's ε₁ first rises through zero at 6.83 eV, but with an ε₂ of 2.4 that is too damped to count as a plasmon. With such a loss a zero counts only if its width is under a fifth of its energy, and this one's width is 4.31 eV. That polarisation has no plasmon up to 24 eV.", "For light polarised across c, the ε₂ of the transitions between bands is already over 1 at 0.3 eV, the lowest energy that is looked at, so no onset is given.", "At 633 nm, depending on the polarisation, it reflects 65% across c and 62% along c, a contrast of 3 points.", "The absorption of a small sphere of it in water has no strong, clear peak between 0.5 and 5 eV, but rises to 105 μm² per μm³ by 5 eV. The sphere's plasmon needs ε₁ near −3.5 and a small ε₂.", "From 6.83 eV to 7.03 eV, ε₁ is negative for one polarisation and positive for another. But to count as hyperbolic it has to be larger in size than ε₂ in both, and no such range is 0.05 eV wide. Within that stretch it comes nearest at 6.95 eV, where ε is 0.13 + 2.4i across c and −0.11 + 2.1i along c.", "The remaining notes are on the crystal's structure and ground state.", "Another structure of this formula, one from Alexandria in space group Immm, lies 6 meV per atom below the crystal."]}, "run_times": {"this_property": ["r²SCAN single point with independent-particle optics (7 atoms, 512 k-points, 256-point k-mesh for the optics, 123 bands, k·p interpolation between the k-points): 2.0 min on 4 vCPUs (AMD EPYC)."]}}